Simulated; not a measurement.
{"material": "amorphous Al₇₁Ge₂₁Si₈ oxide", "family": "silicate glasses and oxynitrides", "design": {"base": "Al", "second": "Si", "second_percent": 8, "third": "Ge", "third_percent": 21, "fourth": null, "fourth_percent": 0, "nitrogen": 0}, "nominal_atomic_percent": {"Al": 26.84, "Ge": 7.94, "O": 62.19, "Si": 3.02}, "method": "One cell of this glass, which learned potentials quenched from the melt and DFT then relaxed. One cell's values scatter about the glass's. Springs kept the hot anions from pairing. So fast a quench leaves more disorder than a real glass has, and the composition may really crystallise or unmix. VASP then calculated the cells in r²SCAN+rVV10 at one k-point, without spin. A cell counts as relaxed if no force is over 0.15 eV/Å. A learned potential proposes how the ions follow a strain or a field, and directions in which it slides are pinned. That can leave one cell's modulus a fifth too high. The moduli are Voigt's averages, an upper bound. Neighbours are counted within 1.32 times the cation's usual distance to its three nearest anions, and their means are over the cations. The mean bond length averages each kind of bond's median. The formation energy is from the elements' crystals and molecules, whose runs had their own cutoff and k-meshes, with no correction. The electrons' responses are plain r²SCAN's. The spectrum is of independent electrons on a finer mesh, with the empty bands raised by HSE06's shift. Tauc's line is fitted where α is 30,000 to 200,000 per cm, and no gap is given where it ends well below the cells' lowest transitions. The index is at 633 nm, from ε∞ in a finite field, with that spectrum's dispersion.", "check_against_measurements": {"summary": "Against measurements on dense films and bulk glasses of oxides and oxynitrides, this method's mean error, and its root-mean-square error in a change, were: density 1% low and 5% (45 cases); Young's modulus 18% low and 21% (29 cases); index 1% high and 3% (34 cases); dielectric constant κ 3% low and 37% (76 cases); Tauc gap 13% low and 23% (31 cases, and 1 with no value). Over amorphous materials of all sorts, they were 1% high and 2% for 50 bond lengths, and 1% high and 13% for 53 coordination numbers. No formation energy or thermal conductivity was compared.", "properties": {"density": {"bar": "met", "least_change_taken_as_resolved": "12%"}, "Young's modulus": {"bar": "missed, with an error in a change of 21% (23% among films), against a bar of 11% and 64% for predicting no change", "least_change_taken_as_resolved": "26%"}, "refractive index": {"bar": "missed, with an error in a change of 4.1% among films, against a bar of 3.5% and 19% for predicting no change", "least_change_taken_as_resolved": "7%"}, "dielectric constant κ": {"bar": "missed, with an error in a change of 37% (45% among films), against a bar of 15% and 90% for predicting no change", "least_change_taken_as_resolved": "45%"}, "Tauc gap": {"bar": "missed, with an error in a change of 23%, against a bar of 9% and 39% for predicting no change", "least_change_taken_as_resolved": "26%"}, "mean bond length": {"bar": "missed, with an error in a change of 2.7% among films, against a bar of 2% and 22% for predicting no change", "least_change_taken_as_resolved": "4%"}, "mean coordination number": {"bar": "missed, with an error in a change of 13% (15% among films), against a bar of 10% and 69% for predicting no change", "least_change_taken_as_resolved": "17%"}}}, "atoms_in_the_cell": {"Al": 28, "Ge": 8, "O": 64, "Si": 3}, "density_g_per_cm3": 3.596, "youngs_modulus_gpa": 168.82, "mean_coordination": 4.769, "mean_bond_length_angstrom": 1.816, "formation_energy_ev_per_atom": -2.861, "static_dielectric_constant": 8.036, "refractive_index": 1.703, "tauc_gap_ev": 4.944, "bulk_modulus_gpa": 124.234, "shear_modulus_gpa": 66.281, "electronic_dielectric_constant": 2.854, "hse06_gap_between_levels_at_gamma_ev": 5.197, "failures": [], "structure_from_the_learned_potential": {"cubic_cell_side_angstrom": 10.418, "positions_angstrom": {"Al": [[8.579, 1.933, 6.844], [6.69, 3.06, 1.762], [3.708, 7.257, 2.856], [5.802, 8.285, 5.352], [9.416, 5.182, 2.311], [7.458, 2.337, 9.554], [5.727, 4.951, 9.313], [1.537, 9.25, 2.033], [6.615, 8.027, 8.328], [7.055, 0.886, 4.155], [2.808, 9.433, 4.959], [1.953, 4.732, 3.49], [8.352, 6.704, 10.104], [10.226, 9.998, 4.128], [7.629, 9.714, 10.06], [0.517, 8.277, 6.512], [1.076, 0.408, 7.38], [1.265, 6.109, 1.216], [5.945, 9.37, 2.642], [1.538, 1.875, 2.29], [5.862, 3.097, 6.624], [10.228, 1.375, 9.578], [1.482, 3.968, 6.879], [7.894, 4.009, 4.293], [6.131, 5.686, 6.612], [2.509, 0.768, 0.092], [8.612, 8.299, 2.388], [6.265, 0.403, 7.38]], "Ge": [[3.598, 3.858, 0.898], [4.388, 9.053, 10.36], [9.048, 0.672, 1.629], [3.481, 1.498, 6.152], [6.425, 6.172, 1.909], [1.703, 8.211, 9.464], [4.286, 2.035, 3.473], [3.133, 6.45, 5.837]], "O": [[6.906, 7.611, 2.788], [1.463, 1.035, 9.086], [0.585, 4.086, 8.35], [9.136, 8.284, 4.118], [9.82, 7.003, 6.258], [7.45, 4.709, 2.238], [4.12, 0.302, 10.075], [4.868, 3.118, 2.023], [8.212, 8.223, 9.174], [8.998, 6.858, 1.381], [9.207, 2.847, 9.641], [0.581, 1.526, 3.919], [7.524, 9.573, 1.5], [10.377, 4.699, 0.673], [1.663, 9.478, 0.233], [2.639, 2.952, 3.268], [2.219, 7.575, 1.923], [7.334, 2.778, 7.755], [6.401, 6.35, 8.22], [9.138, 2.923, 5.509], [6.563, 9.536, 4.336], [5.251, 4.389, 7.61], [4.836, 6.805, 6.048], [7.278, 1.009, 5.983], [7.684, 1.774, 1.046], [2.496, 2.519, 0.644], [4.14, 4.852, 10.056], [4.207, 8.449, 4.237], [2.575, 5.287, 6.919], [3.486, 0.705, 4.515], [3.461, 7.973, 9.322], [0.873, 8.935, 8.101], [10.081, 9.481, 2.157], [4.928, 1.536, 7.23], [7.206, 7.121, 5.733], [8.699, 0.562, 3.469], [4.591, 2.766, 5.155], [6.759, 4.361, 5.608], [7.063, 0.611, 8.954], [0.109, 1.645, 1.22], [9.5, 3.558, 3.174], [6.0, 8.839, 9.761], [6.996, 2.634, 3.591], [6.438, 3.556, 10.292], [2.986, 6.001, 4.153], [2.526, 4.948, 1.741], [2.009, 2.274, 6.732], [0.577, 5.739, 2.867], [4.835, 5.961, 2.448], [6.008, 9.104, 7.03], [1.001, 4.022, 5.01], [8.83, 5.404, 9.116], [0.116, 9.908, 5.912], [6.642, 6.246, 0.182], [4.621, 8.638, 1.665], [8.673, 5.674, 4.164], [9.21, 0.09, 10.285], [2.44, 0.422, 1.955], [5.537, 0.777, 2.925], [9.857, 1.184, 7.742], [0.932, 6.796, 10.026], [2.722, 10.311, 6.618], [2.183, 7.918, 5.947], [1.468, 9.32, 3.831]], "Si": [[10.339, 2.922, 4.412], [8.725, 7.01, 5.086], [9.943, 4.341, 9.529]]}}, "structure_relaxed_by_dft": {"cubic_cell_side_angstrom": 10.412, "positions_angstrom": {"Al": [[8.573, 1.935, 6.846], [6.685, 3.057, 1.76], [3.706, 7.249, 2.854], [5.805, 8.279, 5.353], [9.401, 5.178, 2.314], [7.453, 2.338, 9.555], [5.729, 4.954, 9.302], [1.541, 9.247, 2.034], [6.615, 8.023, 8.322], [7.05, 0.886, 4.156], [2.811, 9.428, 4.955], [1.948, 4.734, 3.489], [8.354, 6.699, 10.091], [10.219, 9.987, 4.123], [7.627, 9.71, 10.061], [0.515, 8.272, 6.506], [1.071, 0.404, 7.379], [1.258, 6.108, 1.221], [5.935, 9.359, 2.652], [1.542, 1.877, 2.288], [5.869, 3.089, 6.62], [10.228, 1.369, 9.577], [1.475, 3.967, 6.87], [7.889, 4.004, 4.28], [6.131, 5.678, 6.602], [2.513, 0.776, 0.091], [8.605, 8.298, 2.386], [6.256, 0.402, 7.388]], "Ge": [[3.602, 3.867, 0.895], [4.384, 9.047, 10.353], [9.045, 0.674, 1.632], [3.475, 1.502, 6.149], [6.421, 6.17, 1.906], [1.699, 8.203, 9.457], [4.282, 2.028, 3.468], [3.132, 6.449, 5.836]], "O": [[6.896, 7.608, 2.799], [1.467, 1.031, 9.08], [0.59, 4.085, 8.348], [9.129, 8.278, 4.114], [9.822, 6.987, 6.253], [7.448, 4.702, 2.243], [4.13, 0.31, 10.076], [4.867, 3.116, 2.028], [8.208, 8.219, 9.167], [8.982, 6.855, 1.381], [9.204, 2.841, 9.637], [0.588, 1.516, 3.915], [7.517, 9.566, 1.504], [10.354, 4.703, 0.676], [1.675, 9.473, 0.235], [2.63, 2.96, 3.265], [2.214, 7.57, 1.925], [7.336, 2.785, 7.759], [6.399, 6.347, 8.212], [9.132, 2.912, 5.507], [6.559, 9.536, 4.345], [5.254, 4.384, 7.603], [4.839, 6.799, 6.04], [7.253, 1.033, 5.986], [7.683, 1.778, 1.044], [2.501, 2.522, 0.638], [4.142, 4.867, 10.047], [4.213, 8.442, 4.231], [2.57, 5.282, 6.917], [3.483, 0.704, 4.507], [3.46, 7.965, 9.303], [0.874, 8.934, 8.092], [10.078, 9.477, 2.16], [4.923, 1.536, 7.233], [7.203, 7.113, 5.726], [8.697, 0.561, 3.477], [4.588, 2.767, 5.155], [6.761, 4.354, 5.602], [7.059, 0.616, 8.957], [0.118, 1.648, 1.215], [9.496, 3.55, 3.173], [6.0, 8.834, 9.755], [6.994, 2.626, 3.587], [6.437, 3.561, 10.292], [2.988, 5.998, 4.147], [2.518, 4.948, 1.738], [1.995, 2.276, 6.721], [0.569, 5.736, 2.869], [4.826, 5.95, 2.437], [6.011, 9.099, 7.027], [0.996, 4.028, 5.008], [8.821, 5.397, 9.098], [0.107, 9.902, 5.908], [6.648, 6.24, 0.176], [4.619, 8.622, 1.666], [8.669, 5.665, 4.155], [9.209, 0.087, 10.28], [2.448, 0.426, 1.954], [5.533, 0.767, 2.918], [9.848, 1.182, 7.74], [0.918, 6.793, 10.03], [2.716, 10.308, 6.613], [2.181, 7.919, 5.944], [1.471, 9.317, 3.829]], "Si": [[10.336, 2.912, 4.412], [8.724, 7.0, 5.081], [9.934, 4.336, 9.523]]}}, "run_times": ["melt and quench on the learned potential PET-MAD-S 1.6 (with VASP's single points, to correct its pressure), 6 runs (98 to 103 atoms): 5,734 to 7,429 s each on 4 vCPUs (AMD EPYC, Intel Xeon).", "r²SCAN+rVV10 relaxation in VASP, 6 runs (98 to 103 atoms): 320 to 557 s each on 16 vCPUs (AMD EPYC, Intel Xeon).", "r²SCAN response to a field in VASP, 4 runs (98 to 103 atoms): 1,063 to 1,901 s each on 16 vCPUs (AMD EPYC).", "r²SCAN+rVV10 force constants in VASP, 4 runs (98 to 103 atoms): 776 to 1,186 s each on 16 vCPUs (AMD EPYC, Intel Xeon).", "r²SCAN+rVV10 elastic constants in VASP, 6 runs (98 to 103 atoms): 1,210 to 2,593 s each on 16 vCPUs (AMD EPYC, Intel Xeon).", "HSE06 levels in VASP, 4 runs (98 to 103 atoms): 159 to 226 s each on 16 vCPUs (AMD EPYC).", "r²SCAN optical spectrum in VASP, 4 runs (98 to 103 atoms): 566 to 707 s each on 16 vCPUs (AMD EPYC, Intel Xeon)."]}